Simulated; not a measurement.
{"formula": "Ta2Nb5Ru", "space_group": "Pbam", "property": "Bader charges", "method": {"name": "r²SCAN, with Bader's analysis of the density", "program": "our DFT code", "known_error": "In our tests on over 100 crystals, our DFT code's and VASP's mean charges of an element differed by 0.01 e in the median, and by about 0.3 e at most, in perchlorates, where our DFT code's match a calculation with all the electrons."}, "notes": ["Sites are numbered by element in the order of the structure's list, and are given only where an element's atoms differ by 0.05 e or more.", "A Bader charge is not an oxidation state: in a salt it's usually smaller, and in an alloy it also counts how the atoms share the space.", "Our own script averages the atoms' charges, and gives any maximum of the density on a bond between two like atoms of a non-metal or metalloid to those atoms.", "Electrons between the atoms, as in an electride, count as an atom's unless the density has a maximum there.", "The values leave out spin–orbit coupling."], "structure": {"cell": {"a": 6.529, "b": 13.112, "c": 3.243}, "sites": [["Ta", "4g", 0.2391, 0.3788, 0], ["Nb", "2b", 0, 0, 0.5], ["Nb", "4g", 0.2482, 0.1234, 0], ["Nb", "4h", 0.0085, 0.7494, 0.5], ["Ru", "2d", 0, 0.5, 0.5]], "relaxed_in": "r²SCAN", "starting_structure": "a calculated one from the Open Quantum Materials Database"}, "values": {"mean_charges_e": {"Ta": 0.19, "Nb": 0.2, "Ru": -1.35}, "charges_of_unlike_sites_e": {"Nb1": 0.13, "Nb2": 0.34, "Nb3": 0.09}, "mean_basin_volumes_Å3": {"Ta": 17.6, "Nb": 16.7, "Ru": 20.0}}, "ground_state": {"method": "r²SCAN", "program": "our DFT code", "energy_above_hull_meV_per_atom": 10, "magnetic_order": "none"}, "run_times": {"this_property": ["Our DFT code, r²SCAN single point with Bader charges (16 atoms, 324 k-points): 26 s on 16 vCPUs (AMD EPYC)."]}}